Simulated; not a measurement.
{"formula": "CaGa2Se4", "space_group": "Fddd", "property": "point defect", "of": {"defect": "Si on Ga's site", "site": ["Ga", "32h", 0.1237, 0.2612, 0.7506]}, "method": {"name": "r²SCAN supercell at one k-point, searched from several starting structures in PBEsol, corrected for its size, and set against HSE06's band edges", "program": "VASP 6.6.1, with our DFT code for the band edges and the permittivity, and pydefect 0.10.1 for the correction"}, "notes": ["Charges from +1 to −1 were calculated, in a supercell of 56 atoms whose images lie 12.3 Å apart. There, at one mean-value k-point, away from Γ, VASP relaxed twelve defect structures with PBEsol, and then, with r²SCAN, the best at each charge that the defect held. A relaxation stops, often at its first step in the second functional, once it is predicted to gain under 4 meV more in the first or 8 meV in the second, and that gain is counted. One that runs out of steps may have up to 50 meV left. The size correction (after Kumagai and Oba) uses a static permittivity of 9.8 to 12.6 by axis. Of two sites it is on the one that is lowest at a charge of +1, by 0.01 eV in PBEsol. Its other charges were started only there, and on another site its levels may differ.", "The remaining notes are on the crystal's structure and ground state.", "The gap in r²SCAN is typically 20 to 30% too narrow, by our tests."], "caution": "Some of these results are doubtful; see the notes after them.", "values": {"host_band_gap_eV": 3.03, "stable_charges": [1, -1], "further_charges_may_be_stable": true, "transition_levels": [{"charges": "+1/-1", "above_valence_band_eV": 2.5, "below_conduction_band_eV": 0.53}], "formation_energy_with_fermi_level_at_valence_band_top_eV": {"+1": -1.14, "-1": 3.86}, "formation_energy_with_fermi_level_in_mid_gap_eV": 0.38, "growth_for_these_energies": {"favours_the_defect": "most", "chemical_potentials_from_elements_at_0_K_eV": {"Si": 0.0, "Ga": -0.62}, "in_equilibrium_with": ["elemental Si", "solid SiSe₂ from the Materials Project", "solid Ca₂SiSe₄ from the Materials Project"]}}, "structure": {"origin_choice": 2, "cell": {"a": 12.737, "b": 21.107, "c": 21.213}, "sites": [["Ca", "8a", 0.125, 0.125, 0.125], ["Ca", "8b", 0.125, 0.125, 0.625], ["Ca", "16g", 0.125, 0.125, 0.3729], ["Ga", "32h", 0.0848, 0.3044, 0.2497], ["Ga", "32h", 0.1237, 0.2612, 0.7506], ["Se", "32h", 0.0021, 0.0932, 0.2486], ["Se", "32h", 0.016, 0.083, 0.7514], ["Se", "32h", -0.0016, 0.2502, 0.1631], ["Se", "32h", 0.0016, 0.2501, 0.6636]], "relaxed_in": "r²SCAN", "starting_structure": "a measured one from the Crystallography Open Database"}, "ground_state": {"method": "r²SCAN", "program": "our DFT code", "energy_above_hull_meV_per_atom": 0, "magnetic_order": "none"}, "notes_on_the_results": {"notes": ["Aligned by the mean electrostatic potential, HSE06's valence-band top lies 0.28 eV below r²SCAN's, and its conduction-band bottom 0.31 eV above r²SCAN's, whose gap is 2.44 eV with the supercell's settings. Unless it is said below, a deep level stays put while those edges move, so its depth changes by that edge's shift.", "The level (+1/−1) is where those two charges cross, but the charge 0 may be stable between them, since the search for a trapped electron found only one that has at most a quarter of its orbital on any one atom, and whose depth this method can't give. Such a carrier can still be a small polaron that one atom shares with its neighbours. By r²SCAN or r²SCAN+rVV10, with the self-interaction taken out, most that we examined had over two thirds of their orbital on seven atoms. The charge of −1 may not be stable at all, since the state at a charge of 0 may lie lower.", "At a charge of +1, it has 4 Se at 2.27 to 2.31 Å, where Ga had 4 Se at 2.38 to 2.43 Å. At a charge of −1, it has 4 Se at 2.50 to 2.79 Å, where Ga had 4 Se at 2.38 to 2.43 Å, and lies 0.4 Å off the site.", "These further numbers aren't settled. A state at a charge of 0 isn't counted, since a carrier might trap itself more deeply. If it is counted, then by r²SCAN's own states, at +1, 0 and −1, the metastable (+1/0) lies 0.49 eV below the conduction-band bottom. At a charge of 0 the search for a trapped electron found one that is bound by 0.59 eV, but only 25% of it lies on its leading atom. The distortion that traps the electron costs 0.76 eV, so that its light would peak at 1.68 eV.", "With the Fermi level less than 1.14 eV above the valence-band top its energy is below zero, so it would form until it had pushed the Fermi level back.", "Only the nearest neighbours are listed, so longer bonds may be left out. HSE06 often makes so wide a gap too narrow, by a few tenths of an eV or, in the widest, by over 2 eV, so levels may lie further from one edge or both than is given, and one just inside the true gap may be missed. The edges' error also passes into the formation energies of charged states, and of those with a shallow or localised carrier.", "The remaining notes are on the crystal's structure and ground state.", "An estimate puts this formula's other structure higher. It rests on a stored DFT result in our DFT code's r²SCAN+rVV10, shifted by a fit to the scale of our DFT code's r²SCAN. Only the shift depends on a structure that a learned potential relaxed."], "on_the_method": {"known_error": "Twenty donors' levels were 0.15 eV from measured ones on average, but the seven deeper than 0.1 eV were 0.4 off and the worst 1.4; formation energies were 0.5 eV off for Schottky and Frenkel pairs, nearly all in halides, and a like calculation of neutral oxygen vacancies was 0.8 eV off."}}, "run_times": {"this_property": ["Our DFT code, r²SCAN single point (56 atoms, 2×2×2 k-mesh): 39 s on 4 vCPUs (AMD EPYC).", "Our DFT code, HSE06 single point with band energies (56 atoms, 4 k-points, bands at 3 k-points): 15 min on 32 vCPUs (AMD EPYC).", "Our DFT code, r²SCAN single point with band energies (56 atoms, 3×3×3 k-mesh, bands at 4 k-points): 35 s on 16 vCPUs (AMD EPYC).", "Our DFT code, r²SCAN DFPT Γ-point phonons, permittivity and Born charges with their ground state (56 atoms, 16 k-points, further k-points of its own for the field's response): 9.6 min on 16 vCPUs (AMD EPYC).", "pydefect, finite-size charge corrections, 15 runs: 2 to 4 s each on 4 vCPUs (AMD EPYC), summing to 36 s.", "Its runs, timed or not, include those on the perfect crystal, and any on an element, but not those behind its hull of competing phases."]}}